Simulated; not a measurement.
{"material": "Cr(110) on CaF₂(111) (fluorite structure)", "family": "metal films on oxides and halides", "design": {"metal": "Cr(110)", "substrate": "CaF2(111)"}, "interface": "Cr(110) on CaF₂(111) (fluorite structure)", "metal_structure": "bcc", "model": "A clean film on a clean face, at 0 K. It is strained to a common cell with at least six of its atoms to a layer, and never to a smaller one or a multiple of that, even where the two lattices match, so it usually meets the face at many different sites. The work of adhesion is the work to part them, or twice the metal's surface energy if that is less. The contact angle follows from it by the Young–Dupré equation.", "method": "r²SCAN+rVV10 with PAW at 450 eV, in our DFT code. The learned potential PET-MAD searched for the face's reconstruction and the film's placing, and DFT relaxed the lowest that it found, with the ceramic's lower half held and the film's outer layers rigid. There is no dipole correction. Each material's crystal and surface energy, and an insulator's band edges, were calculated once beforehand, and aren't among this design's timed runs.", "check_against_measurements": {"summary": "The work of adhesion was compared with published wetting, mostly read at second hand (Harding 1970, Ogino 1973, Li 1992, Gladkikh 2015, and others). Nearly all is of liquid drops, whose works were divided by 0.78, the median ratio of the liquids' measured tensions to the calculated surface energies. On 46 pairs, changes were 0.73 J/m² off, against 0.84 for predicting none, but changes of substrate alone were no better than predicting none, and Fe, Co and Ni on silica came out about 1 J/m² too low. So the least change is supported only for a change of metal. A single contact angle, fitted to all pairs, does better, at 0.60. Pairs that reacted in the laboratory were left out, though some are allowed here, such as Ti on MgO. The angle was not scored, and the height and the barrier are unchecked. Three pairs that were found later, on Y₂O₃ and BaTiO₃, were missed by 0.4 to 0.6 J/m², and leave those figures nearly as they are. Only 16 of the listed crystals were compared, so the rest are unchecked, as are films of Sb, Bi and compounds.", "properties": {"work of adhesion": {"bar": "missed, with an error in a change of 0.73 J/m² where at most 0.45 was allowed, and 73% of signs right where 80% were needed", "least_change_taken_as_resolved": "0.8 J/m²"}}, "failed": {"a work of adhesion's change between two substrates": "an error in a change of 0.68 J/m², against a bar of 0.45 and 0.60 for predicting no change"}}, "warnings": ["This method makes chromium far too magnetic, with 2.4 to 2.8 μB inside test films and a lattice constant of 2.945 Å in our DFT code, and 2.7 μB and 2.950 Å for the crystal in VASP, against a measured 0.62 μB and 2.884 Å (as quoted by Harris-Lee et al. 2021, arXiv:2103.02532). Held nonmagnetic, in cells of other strains, its surface energy was a quarter higher, and its work to part about 0.1 J/m² higher on three oxides and 1.0 higher on one nitride. So its values needn't be real chromium's.", "The pair was screened for reactions by a potential with no spin, which can miss this metal's."], "caution": "Some of these results are doubtful; see the notes after them.", "work_of_adhesion_J_per_m2": 0.58, "work_to_part_J_per_m2": 0.58, "work_to_part_before_sides_relax_J_per_m2": 0.83, "work_to_part_by_PET_MAD_J_per_m2": 0.77, "given_back_as_sides_relax_J_per_m2": {"film": 0.09, "ceramic": 0.16}, "contact_angle_degrees": 145, "metal_surface_energy_J_per_m2": 3.13, "ceramic_surface_energy_mean_of_both_faces_J_per_m2": 0.6, "first_layer_above_highest_ceramic_atom_angstrom": 1.83, "first_layer_to_nearest_ceramic_atom": {"Cr–F": {"least_angstrom": 2.21, "mean_angstrom": 2.52, "film_atoms": 16, "film_atoms_near_the_least": 10, "near_means_within_angstrom": 0.35}, "Cr–Ca": {"least_angstrom": 3.14, "mean_angstrom": 3.34, "film_atoms": 16, "film_atoms_near_the_least": 14, "near_means_within_angstrom": 0.35}}, "in_the_top_angstrom_of_a_cell_of_the_bare_face": "1 F and 1 Ca", "area_angstrom2": 101.6, "film_principal_strains": [0.0457, -0.0097], "angle_as_laid_between_film_shortest_in_plane_bond_and_face_shortest_repeat_degrees": 8.9, "k_mesh": [3, 3, 1], "electron_barrier_with_HSE06_edges_eV": 2.83, "ceramic_HSE06_gap_on_its_mesh_eV": 9.53, "barrier_range_over_the_middle_atoms_eV": 0.25, "barrier_definition": "The bulk's HSE06 conduction edge, lined up on the electrostatic potential at the slab's middle atoms, less the slab's r²SCAN+rVV10 Fermi level. The range is the span of those atoms' line-ups. That span is between single sites of a thin, relaxed slab, and isn't the mean's error. In 173 test designs the innermost atoms alone moved the mean by at most about 0.25 eV.", "bulk_HSE06_and_r2SCAN_edges_seconds_on_16_CPUs": 4, "structure_relaxed_by_PET_MAD": {"cell_angstrom": [[7.66, 6.633, 0.0], [-7.66, 6.633, 0.0], [0.0, 0.0, 26.974]], "elements": ["F", "F", "F", "F", "F", "F", "F", "F", "Ca", "Ca", "Ca", "Ca", "Ca", "Ca", "Ca", "Ca", "F", "F", "F", "F", "F", "F", "F", "F", "F", "F", "F", "F", "F", "F", "F", "F", "Ca", "Ca", "Ca", "Ca", "Ca", "Ca", "Ca", "Ca", "F", "F", "F", "F", "F", "F", "F", "F", "F", "F", "F", "F", "F", "F", "F", "F", "Ca", "Ca", "Ca", "Ca", "Ca", "Ca", "Ca", "Ca", "F", "F", "F", "F", "F", "F", "F", "F", "Cr", "Cr", "Cr", "Cr", "Cr", "Cr", "Cr", "Cr", "Cr", "Cr", "Cr", "Cr", "Cr", "Cr", "Cr", "Cr", "Cr", "Cr", "Cr", "Cr", "Cr", "Cr", "Cr", "Cr", "Cr", "Cr", "Cr", "Cr", "Cr", "Cr", "Cr", "Cr", "Cr", "Cr", "Cr", "Cr", "Cr", "Cr", "Cr", "Cr", "Cr", "Cr", "Cr", "Cr", "Cr", "Cr", "Cr", "Cr", "Cr", "Cr", "Cr", "Cr", "Cr", "Cr", "Cr", "Cr", "Cr", "Cr", "Cr", "Cr", "Cr", "Cr", "Cr", "Cr"], "positions_angstrom": [[0.004, 8.845, 5.5], [-5.74, 5.528, 5.5], [1.919, 5.528, 5.5], [3.834, 8.845, 5.5], [-1.91, 5.528, 5.5], [-3.825, 8.845, 5.5], [5.749, 5.528, 5.5], [0.004, 2.212, 5.5], [-1.914, 7.737, 6.313], [0.001, 11.054, 6.313], [0.001, 4.42, 6.313], [1.916, 7.737, 6.313], [-3.828, 4.42, 6.313], [-5.743, 7.737, 6.313], [3.831, 4.42, 6.313], [5.746, 7.737, 6.313], [-3.827, 6.633, 7.116], [-1.912, 9.95, 7.116], [-1.912, 3.316, 7.116], [0.002, 6.633, 7.116], [1.917, 9.95, 7.116], [-7.657, 6.633, 7.116], [1.917, 3.316, 7.116], [3.832, 6.633, 7.116], [-1.914, 7.739, 8.659], [0.001, 11.056, 8.659], [0.001, 4.422, 8.659], [1.916, 7.739, 8.659], [-3.829, 4.422, 8.659], [-5.744, 7.739, 8.659], [3.83, 4.422, 8.659], [5.745, 7.739, 8.659], [-3.83, 6.633, 9.454], [-1.915, 9.95, 9.454], [-1.915, 3.317, 9.454], [0.0, 6.633, 9.454], [1.915, 9.95, 9.454], [0.0, 0.0, 9.454], [1.915, 3.317, 9.454], [3.83, 6.633, 9.454], [0.004, 8.841, 10.33], [-5.744, 5.49, 10.307], [1.915, 5.49, 10.307], [3.826, 8.907, 10.353], [-1.918, 5.518, 10.305], [-3.834, 8.907, 10.353], [5.742, 5.518, 10.305], [0.004, 2.208, 10.33], [-3.858, 6.665, 11.828], [-1.825, 9.973, 11.979], [-1.824, 3.339, 11.979], [0.01, 6.622, 11.872], [1.831, 9.924, 12.022], [0.01, 13.255, 11.872], [1.831, 3.291, 12.022], [3.801, 6.665, 11.828], [-0.028, 8.753, 12.667], [-5.687, 5.518, 12.605], [1.972, 5.518, 12.605], [3.809, 8.86, 12.648], [-1.921, 5.556, 12.612], [-3.851, 8.86, 12.648], [5.738, 5.556, 12.612], [-0.028, 2.119, 12.667], [-2.07, 7.7, 13.402], [0.091, 11.502, 13.835], [0.091, 4.869, 13.835], [1.94, 7.564, 13.595], [-3.753, 4.495, 13.417], [-5.719, 7.564, 13.595], [3.907, 4.495, 13.417], [5.59, 7.7, 13.402], [-0.662, 12.518, 15.637], [6.097, 9.901, 15.785], [3.063, 9.251, 15.799], [2.337, 13.317, 15.628], [1.205, 17.322, 15.614], [5.265, 13.992, 15.512], [-3.633, 11.75, 15.512], [0.274, 8.386, 15.778], [-1.563, 9.901, 15.785], [-2.394, 13.992, 15.512], [2.337, 6.683, 15.628], [1.205, 10.688, 15.614], [0.274, 15.02, 15.778], [4.026, 11.75, 15.512], [3.063, 15.884, 15.799], [6.998, 12.518, 15.637], [-0.14, 10.424, 17.496], [-1.159, 14.511, 17.494], [-3.994, 13.706, 17.45], [2.715, 11.269, 17.464], [1.724, 15.374, 17.518], [5.567, 12.069, 17.456], [4.625, 16.199, 17.462], [8.464, 12.865, 17.455], [-2.093, 12.069, 17.456], [4.625, 9.566, 17.462], [1.724, 8.74, 17.518], [0.805, 12.865, 17.455], [-0.14, 17.058, 17.496], [3.666, 13.706, 17.45], [2.715, 17.903, 17.464], [6.501, 14.511, 17.494], [-0.655, 12.47, 19.391], [6.048, 9.982, 19.391], [3.175, 9.153, 19.391], [2.218, 13.299, 19.391], [1.26, 17.445, 19.391], [5.09, 14.128, 19.391], [-3.527, 11.641, 19.391], [0.303, 8.324, 19.391], [-1.612, 9.982, 19.391], [-2.57, 14.128, 19.391], [2.218, 6.666, 19.391], [1.26, 10.812, 19.391], [0.303, 14.958, 19.391], [4.132, 11.641, 19.391], [3.175, 15.787, 19.391], [7.005, 12.47, 19.391], [-0.176, 10.397, 21.474], [-1.133, 14.543, 21.474], [-4.006, 13.714, 21.474], [2.696, 11.226, 21.474], [1.739, 15.372, 21.474], [5.569, 12.056, 21.474], [4.611, 16.201, 21.474], [8.441, 12.885, 21.474], [-2.091, 12.056, 21.474], [4.611, 9.568, 21.474], [1.739, 8.739, 21.474], [0.782, 12.885, 21.474], [-0.176, 17.03, 21.474], [3.654, 13.714, 21.474], [2.696, 17.86, 21.474], [6.526, 14.543, 21.474]]}, "structure_relaxed_by_DFT": {"cell_angstrom": [[7.66, 6.633, 0.0], [-7.66, 6.633, 0.0], [0.0, 0.0, 26.974]], "elements": ["F", "F", "F", "F", "F", "F", "F", "F", "Ca", "Ca", "Ca", "Ca", "Ca", "Ca", "Ca", "Ca", "F", "F", "F", "F", "F", "F", "F", "F", "F", "F", "F", "F", "F", "F", "F", "F", "Ca", "Ca", "Ca", "Ca", "Ca", "Ca", "Ca", "Ca", "F", "F", "F", "F", "F", "F", "F", "F", "F", "F", "F", "F", "F", "F", "F", "F", "Ca", "Ca", "Ca", "Ca", "Ca", "Ca", "Ca", "Ca", "F", "F", "F", "F", "F", "F", "F", "F", "Cr", "Cr", "Cr", "Cr", "Cr", "Cr", "Cr", "Cr", "Cr", "Cr", "Cr", "Cr", "Cr", "Cr", "Cr", "Cr", "Cr", "Cr", "Cr", "Cr", "Cr", "Cr", "Cr", "Cr", "Cr", "Cr", "Cr", "Cr", "Cr", "Cr", "Cr", "Cr", "Cr", "Cr", "Cr", "Cr", "Cr", "Cr", "Cr", "Cr", "Cr", "Cr", "Cr", "Cr", "Cr", "Cr", "Cr", "Cr", "Cr", "Cr", "Cr", "Cr", "Cr", "Cr", "Cr", "Cr", "Cr", "Cr", "Cr", "Cr", "Cr", "Cr", "Cr", "Cr"], "positions_angstrom": [[0.004, 8.845, 5.5], [-5.74, 5.528, 5.5], [1.919, 5.528, 5.5], [3.834, 8.845, 5.5], [-1.91, 5.528, 5.5], [-3.825, 8.845, 5.5], [5.749, 5.528, 5.5], [0.004, 2.212, 5.5], [-1.914, 7.737, 6.313], [0.001, 11.054, 6.313], [0.001, 4.42, 6.313], [1.916, 7.737, 6.313], [-3.828, 4.42, 6.313], [-5.743, 7.737, 6.313], [3.831, 4.42, 6.313], [5.746, 7.737, 6.313], [-3.827, 6.633, 7.116], [-1.912, 9.95, 7.116], [-1.912, 3.316, 7.116], [0.002, 6.633, 7.116], [1.917, 9.95, 7.116], [-7.657, 6.633, 7.116], [1.917, 3.316, 7.116], [3.832, 6.633, 7.116], [-1.914, 7.739, 8.659], [0.001, 11.056, 8.659], [0.001, 4.422, 8.659], [1.916, 7.739, 8.659], [-3.829, 4.422, 8.659], [-5.744, 7.739, 8.659], [3.83, 4.422, 8.659], [5.745, 7.739, 8.659], [-3.83, 6.633, 9.454], [-1.915, 9.95, 9.454], [-1.915, 3.317, 9.454], [0.0, 6.633, 9.454], [1.915, 9.95, 9.454], [0.0, 0.0, 9.454], [1.915, 3.317, 9.454], [3.83, 6.633, 9.454], [0.002, 8.832, 10.248], [-5.742, 5.499, 10.22], [1.918, 5.499, 10.22], [3.831, 8.897, 10.275], [-1.917, 5.521, 10.227], [-3.828, 8.897, 10.275], [5.743, 5.521, 10.227], [0.002, 2.198, 10.248], [-3.848, 6.657, 11.722], [-1.797, 9.979, 11.856], [-1.797, 3.346, 11.856], [0.015, 6.613, 11.764], [1.824, 9.93, 11.862], [0.015, 13.246, 11.764], [1.824, 3.296, 11.862], [3.812, 6.657, 11.722], [-0.012, 8.743, 12.646], [-5.688, 5.511, 12.525], [1.972, 5.511, 12.525], [3.798, 8.864, 12.599], [-1.902, 5.553, 12.544], [-3.861, 8.864, 12.599], [5.757, 5.553, 12.544], [-0.012, 2.11, 12.646], [-2.046, 7.705, 13.268], [0.099, 11.483, 13.742], [0.099, 4.85, 13.742], [1.948, 7.574, 13.413], [-3.761, 4.482, 13.258], [-5.711, 7.574, 13.413], [3.898, 4.482, 13.258], [5.613, 7.705, 13.268], [-0.617, 12.495, 15.57], [6.035, 9.982, 15.682], [3.162, 9.165, 15.723], [2.224, 13.362, 15.507], [1.202, 17.375, 15.562], [5.148, 14.132, 15.427], [-3.602, 11.638, 15.401], [0.278, 8.32, 15.74], [-1.624, 9.982, 15.682], [-2.512, 14.132, 15.427], [2.224, 6.728, 15.507], [1.202, 10.742, 15.562], [0.278, 14.954, 15.74], [4.058, 11.638, 15.401], [3.162, 15.798, 15.723], [7.043, 12.495, 15.57], [-0.18, 10.421, 17.69], [-1.157, 14.518, 17.668], [-4.005, 13.69, 17.621], [2.686, 11.269, 17.629], [1.738, 15.39, 17.697], [5.55, 12.084, 17.62], [4.607, 16.21, 17.661], [8.446, 12.883, 17.662], [-2.109, 12.084, 17.62], [4.607, 9.577, 17.661], [1.738, 8.757, 17.697], [0.787, 12.883, 17.662], [-0.18, 17.055, 17.69], [3.654, 13.69, 17.621], [2.686, 17.902, 17.629], [6.503, 14.518, 17.668], [-0.66, 12.479, 19.735], [6.042, 9.991, 19.735], [3.17, 9.162, 19.735], [2.212, 13.308, 19.735], [1.255, 17.454, 19.735], [5.085, 14.137, 19.735], [-3.532, 11.65, 19.735], [0.297, 8.333, 19.735], [-1.618, 9.991, 19.736], [-2.575, 14.137, 19.736], [2.212, 6.674, 19.736], [1.255, 10.82, 19.736], [0.297, 14.966, 19.736], [4.127, 11.65, 19.736], [3.17, 15.796, 19.736], [7.0, 12.479, 19.736], [-0.181, 10.406, 21.818], [-1.139, 14.552, 21.818], [-4.011, 13.722, 21.818], [2.691, 11.235, 21.818], [1.734, 15.381, 21.818], [5.563, 12.064, 21.818], [4.606, 16.21, 21.818], [8.436, 12.893, 21.818], [-2.096, 12.064, 21.818], [4.606, 9.577, 21.818], [1.734, 8.747, 21.818], [0.776, 12.893, 21.818], [-0.181, 17.039, 21.818], [3.648, 13.722, 21.818], [2.691, 17.868, 21.818], [6.521, 14.552, 21.818]]}, "notes_on_the_results": {"warnings": ["The ceramic's top, from which the height is taken, is at its highest F, and 0.36 Å above the bare face's. Of the atoms in its outer 1 Å, 2 of 8 F have risen by 0.36 Å and 4 of 8 F have sunk by 0.11 Å. The rest have kept their heights within 0.1 Å."]}, "run_times": ["search of a film's placings with PET-MAD (136 atoms): 120 s on 16 vCPUs (AMD EPYC).", "r²SCAN+rVV10 relaxation of a slab in our DFT code (136 atoms): 593 s on 60 vCPUs (AMD EPYC).", "r²SCAN+rVV10 relaxation of a slab in our DFT code, 5 runs (64 to 72 atoms): 55 to 292 s each on 16 vCPUs (AMD EPYC).", "r²SCAN+rVV10 levels of a slab in our DFT code (136 atoms): 164 s on 60 vCPUs (AMD EPYC)."]}